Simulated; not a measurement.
{"formula": "La2O2S", "space_group": "P-3m1", "property": "relaxed structure and ground state", "method": {"name": "r²SCAN", "program": "dft", "in_general": "The crystal is relaxed with density functional theory in a plane-wave PAW code, using r²SCAN, a meta-GGA functional, with spin. DFT starts from a learned potential's guess (PET-MAD or PET-OMat) where that lies near the starting structure, and from the starting structure too where the guess goes far. A few collinear magnetic orders are tried wherever a moment survives, and the relaxation keeps the starting symmetry unless such an order lowers it. All this is at 0 K, for perfectly ordered crystals, without zero-point energy, spin–orbit coupling, a Hubbard U or long-range dispersion forces."}, "structure": {"cell": {"a": 4.059, "c": 6.963}, "sites": [["La", "2d", "1/3", "2/3", 0.2807], ["O", "2d", "1/3", "2/3", 0.6277], ["S", "1a", 0, 0, 0]], "relaxed_in": "r²SCAN", "starting_structure": "a measured one from the Crystallography Open Database", "before_relaxation": {"space_group": "P-3m1", "cell": {"a": 4.049, "c": 6.939}, "sites": [["La", "2d", "1/3", "2/3", 0.2793], ["O", "2d", "1/3", "2/3", 0.6287], ["S", "1a", 0, 0, 0]]}}, "values": {"volume_Å3_per_atom": 19.87, "density_g_per_cm3": 5.72, "formation_energy_eV_per_atom": -3.46, "cohesive_energy_eV_per_atom": 6.76, "band_gap_eV": 3.38, "least_direct_gap_eV": 3.57, "magnetic_order": "none"}, "measured": ["Measured at an unlisted temperature: a = 4.049 Å and c = 6.939 Å (Morosin, Acta Crystallographica B 29, 2647, 1973; COD 2106402). The relaxed volume is 0.8% larger. In the measured cell, the relaxed fractional coordinates put every atom within 0.01 Å of its measured place."], "notes_on_the_results": {"notes": ["Relaxed La₂O₂S: space group P-3m1, 5 atoms in the primitive cell, 19.87 Å³ per atom, 5.72 g/cm³", "Neighbours: La has 4 O (1 at 2.42 and 3 at 2.43 Å) and 3 S at 3.05 Å. O has 4 La (1 at 2.42 and 3 at 2.43 Å). S has 6 La at 3.05 Å. The shortest La–La distance is 3.85 Å.", "Formation energy: −3.460 eV per atom, from double hcp La (space group P6_3/mmc), O₂ molecules and orthorhombic S₈ (space group Fddd).", "Magnetism: no moments survive from a start with parallel spins.", "Band gap (r²SCAN): 3.38 eV, indirect, from A to K. The least direct gap is 3.57 eV, at Γ."]}, "run_times": {"this_calculation": ["r²SCAN single point, 2 runs (5 atoms): 4 s (144 k-points, spin-polarised) and 4 s (450 k-points) on 4 vCPUs (AMD EPYC).", "r²SCAN relaxation (5 atoms, 144 k-points, 6 steps): 5 s on 4 vCPUs (AMD EPYC).", "r²SCAN single point with band energies, 3 runs (5 atoms, 144 k-points): from 3 s (bands at 12 k-points) to 4 s (bands at 83 k-points) on 4 vCPUs (AMD EPYC), summing to 10 s.", "Together these used 92 vCPU-seconds."]}}